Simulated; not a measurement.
{"what": "the As 3d XPS line, atom by atom", "series": ["the As 3d line in this stack, by the atom's bonds and depth, with typical atoms of the commonest and the most unlike bondings"], "stack": "In₀.₅Ga₀.₅As on InP(001)", "model": "The clean cell has 192 atoms and is 11.8 × 11.8 Å in the plane. It repeats 19 Å of In₀.₅Ga₀.₅As and 16 Å of InP, with no vacuum. The cell is a coherent (001) superlattice of 19 Å of In₀.₅Ga₀.₅As and 16 Å of InP, with InP's r²SCAN lattice constant in the plane (a = 5.907 Å). The In₀.₅Ga₀.₅As is stretched by 0.3%. An alloy is ordered, so that each site's four neighbours have their sublattice's mean composition, and its band edges differ somewhat from a random one's. Both interfaces have In–As bonds. It was built from the ideal lattices, and r²SCAN relaxed its atoms and its period.", "method": "XPS binding energies by ΔSCF in VASP 6.6.1, with plane waves to 420 eV and PAW potentials, in the screened hybrid HSE06, the meta-GGA r²SCAN and the GGA PBEsol, each self-consistent. A binding energy is the total energy with one core electron taken from one atom, less the ground state's, with the atoms held. The valence electrons relax about the hole. The hole is spherical and has no spin, and the other core electrons are frozen, so there are no multiplets, spin–orbit splittings, satellites or widths. The structures were relaxed beforehand in our DFT code's HSE06. The runs have the one k-point (¼, ¼, ¼). The electron leaves the cell, and the hole's periodic images are removed by this study's own solution of Komsa and Pasquarello's model, with the layers' calculated optical permittivities. That leaves a lone hole at its nearest interface, with the thick layer on each side going on for ever, and with any layer of under 8.5 Å between them as it is. No layer has free carriers. The PAW files are As_GW, Ga_d, In_d and P_GW. VASP's warning from BRMIX comes once, as a charged cell's run starts from neutral atoms' densities, and is harmless there. Where mixing didn't settle, a run went on by direct minimisation, and any error from FEXCP is that first try's.", "known_errors": "Against measurements, this study's HSE06 values (r²SCAN's at metals) were off on average by 0.32 eV (28.4%) in 55 shifts of atoms at interfaces or defects (with the right sign in 50 of the 51 of 0.3 eV or more), 0.33 eV (12.1%) in 16 shifts between layers (with the right sign in 16 of the 16 of 0.3 eV or more) and 0.42 eV (42% of a typical shift of 1 eV) in 38 lines counted from another element's or from a metal's Fermi level. Our marks are 25% with nine right signs in ten for each of the first two groups, and 0.5 eV for the third. By those, the first misses. Without GeO₂'s values, whose miss led us to change Ge's PAW file, the first group was 0.29 eV (26.6%) off, and the first misses. 49 more measured values have no calculated one. A measured peak's assignment to a bonding is itself often inferred, and some were measured on another shell, as Ga's and Ge's 3d. Of the shifts in the first two groups, As's 2 were 0.53 eV (54%) off. As a test of the frozen core, HSE06's shifts between gas molecules were set against all-electron ΔSCF in PySCF: As 3d was, in one shift, 0.16 eV (4%) too large. In r²SCAN, a cell of twice the area moved six shifts in three clean stacks by up to 0.04 eV (4% of a shift of 1 eV), and a 4 × 4 mesh of k-points by up to 0.01. A shift between two layers includes this model's interface dipole. Its error can only be judged from the band offsets, which have the functional's own error too. In our DFT code's HSE06 its barrier for holes from In₀.₅Ga₀.₅As into InP, as a mean over its interfaces, is 0.11 eV (33%) over the median of 3 laboratories' measurements.", "conventions": "A shift is positive where the binding energy is higher, and counts from a layer's mean line in the clean stack: As 3d from that of the In₀.₅Ga₀.₅As. A mean line is that of the layer's regular inner atoms, with their mean initial state and the mean screening of up to three of them. A shift's initial-state part is that of the core's Kohn–Sham level in the ground state, and its final-state part is the rest, which comes from how the hole is screened. Each binding energy is calculated as a difference from the same line in a gas. A shift uses no measured value. The valence edge of In₀.₅Ga₀.₅As is its bulk's, at the layer's middle in the clean stack, in each functional's own bands, and a crystal's includes spin–orbit coupling. Its distance from this cell's last filled level is our DFT code's, with r²SCAN's for PBEsol. A measurement from the Fermi level is higher by that level's height over the edge. An IAO charge is an atom's charge in our DFT code's intrinsic atomic orbitals, in HSE06, without the hole. Atoms keep their numbers in the clean stack. A depth counts from the plane that divides two layers, which an interface's own atoms can lie on either side of. Interface 1 is the (001) interface of In₀.₅Ga₀.₅As under InP. Interface 2 is the (001) interface of InP under In₀.₅Ga₀.₅As.", "mean_lines": [{"line": "As 3d", "layer": "In₀.₅Ga₀.₅As", "inner_atoms": 40, "of_which_a_hole_counts_in_the_mean": 1, "shift_eV": "the zero", "As 3d binding energy from the valence edge of In₀.₅Ga₀.₅As, less that of gaseous AsH₃ from the vacuum, eV": {"HSE06": -8.5, "r²SCAN": -8.39, "PBEsol": -8.05}, "standard_deviation_of_their_initial_state_shifts_in_PBEsol_eV": 0.0, "slope_of_the_layer's_initial_state_shifts_along_z_in_PBEsol_eV_per_nm": 0.0, "part of the line that is screening by the other layers, in the continuum model, eV": 0.0}], "atoms_with_a_hole": [{"atom": "As4", "place": "0.8 Å into the In₀.₅Ga₀.₅As from interface 2", "bonds_angstrom": {"Ga16": 2.476, "In188": 2.616, "In11": 2.622, "In191": 2.626}, "iao_charge": -0.22, "As 3d shift, eV": {"HSE06": -0.04, "r²SCAN": -0.04, "PBEsol": -0.04}, "parts_of_PBEsol's_shift_eV": {"initial_state": -0.05, "final_state": 0.01}}, {"atom": "As53", "place": "9.6 Å into the In₀.₅Ga₀.₅As from interface 2", "bonds_angstrom": {"Ga62": 2.488, "Ga45": 2.489, "In44": 2.621, "In59": 2.622}, "iao_charge": -0.17, "As 3d shift, eV": {"HSE06": 0.0, "r²SCAN": 0.0, "PBEsol": 0.0}, "parts_of_PBEsol's_shift_eV": {"initial_state": 0.0, "final_state": 0.0}}], "agreement_of_the_functionals_on_those_shifts": {"margin": 0.1, "all methods": {"on_each_atom's_sign": {"agree": 0, "disagree": 0, "too_close_to_tell": 2}, "on_each_pair's_order": {"agree": 0, "disagree": 0, "too_close_to_tell": 1}}, "r²SCAN against HSE06": {"on_each_atom's_sign": {"agree": 0, "disagree": 0, "too_close_to_tell": 2}, "on_each_pair's_order": {"agree": 0, "disagree": 0, "too_close_to_tell": 1}, "mean_difference": 0.0, "mean_absolute_difference_as_percent_of_the_mean_size": null, "mean_absolute_difference_in_changes_between_atoms_as_percent_of_their_mean_size": null}, "PBEsol against HSE06": {"on_each_atom's_sign": {"agree": 0, "disagree": 0, "too_close_to_tell": 2}, "on_each_pair's_order": {"agree": 0, "disagree": 0, "too_close_to_tell": 1}, "mean_difference": 0.0, "mean_absolute_difference_as_percent_of_the_mean_size": null, "mean_absolute_difference_in_changes_between_atoms_as_percent_of_their_mean_size": null}}, "PBEsol's initial-state shifts of all the As atoms, with no hole": [{"layer": "In₀.₅Ga₀.₅As", "bonded_to": "two Ga and two In", "atoms": 40, "mean_eV": 0.0, "range_eV": [0.0, 0.0]}, {"layer": "In₀.₅Ga₀.₅As", "bonded_to": "three In and one Ga", "atoms": 16, "mean_eV": -0.05, "range_eV": [-0.05, -0.05]}], "median minutes for one hole on 32 CPUs, with each functional starting from the last one's orbitals": {"PBEsol": 6.5, "r²SCAN": 11.7, "HSE06": 39.5}, "run_times": ["single points of the ground state in VASP, in PBEsol, then r²SCAN, then HSE06 (192 atoms): 2,916 s on 32 vCPUs (Intel Xeon).", "single points with a core hole in VASP, in PBEsol, then r²SCAN, then HSE06, 2 runs (192 atoms): 3,106 to 3,824 s each on 32 vCPUs (AMD EPYC)."]}